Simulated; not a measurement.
{"formula": "Zr7Pd3", "space_group": "P6_3mc", "property": "relaxed structure and formation energy", "method": {"name": "r²SCAN", "program": "dft", "known_error": "On alloys and other crystals with few anions or none in our tests, it missed measured formation enthalpies by 0.05 eV per atom and volumes by 1.5% on average. Its competing phases and elements may have used any of our builds. Put on one zero, their energies agreed within 0.13 meV per atom in nine of ten, but about one magnetic run in fifty ended in another state."}, "notes": ["The hull is built from a list of measured and predicted phases of these elements, in the same method. Most of those were relaxed by a learned potential and then loosely by DFT, which in a few left the potential's cell as it was.", "In our tests the cohesive energies of 22 transition metals missed by 0.4 eV per atom on average, and a compound carries its elements' errors in proportion.", "The states at the Fermi level are averaged over about 0.1 eV.", "A label such as Zr1 counts that element's sites, in the structure's order.", "The formation energy is relative to ω-Zr (lower in r²SCAN than its usual form) and fcc Pd (ferromagnetic in r²SCAN, unlike the real metal; the moments lower that metal by about 10 meV per Pd atom).", "Our list of phases has no other structure of this formula, so none was compared."], "values": {"formation_energy_eV_per_atom": -0.386, "energy_above_hull_meV_per_atom": 55, "cohesive_energy_eV_per_atom": 5.6, "band_gap_eV": 0.0, "states_at_fermi_level_per_eV_per_atom": 0.97, "unenhanced_sommerfeld_coefficient_mJ_per_K2_per_mol_of_atoms": 2.28, "density_g_per_cm3": 7.46, "volume_Å3_per_atom": 21.33, "magnetic_order": "none", "dimensions_of_bonding": 3, "is_polar": true, "nearest_neighbours_Å": {"Zr–Pd": 2.7}, "neighbours": {"Zr1": "3 Pd at 2.91 Å and 9 Zr (3 at 3.12, 3 at 3.25 and 3 at 3.33 Å) [distorted icosahedron]", "Zr2": "4 Pd (2 at 2.71, 1 at 2.74 and 1 at 3.46 Å) and 11 Zr at 3.24 to 3.64 Å", "Zr3": "4 Pd (2 at 2.70 and 2 at 3.19 Å, the nearest two 92° apart) and 10 Zr at 3.12 to 3.47 Å", "Pd": "9 Zr at 2.70 to 3.46 Å"}, "shortest_distances_of_other_pairs_Å": {"Pd–Pd": 3.89}, "lowest_mixture_of_other_formulas": [{"formula": "Zr2Pd", "space_group": "I4/mmm", "share_of_atoms": 0.9, "formation_energy_eV_per_atom": -0.49, "structure_is_from": "the Materials Project"}, {"formula": "Zr", "share_of_atoms": 0.1}], "energy_above_that_mixture_meV_per_atom": 55}, "measured": ["Measured on Zr70Pd30 (amorphous): Sommerfeld coefficient 4.7 mJ/(K²·mol of atoms) (metallic glass, specific heat).", "Measured on Zr70Pd30 (amorphous, metallic glass): Sommerfeld coefficient 4.7 mJ/(K²·mol of atoms) (low-temperature specific heat).", "Measured on Zr0.7Pd0.3 (alloy, amorphous): density 7.86 g/cm³."], "structure": {"cell": {"a": 9.122, "c": 5.919}, "sites": [["Zr", "2b", "1/3", "2/3", 0], ["Zr", "6c", 0.1332, 0.8668, 0.1246], ["Zr", "6c", 0.4585, 0.5415, 0.4085], ["Pd", "6c", 0.1911, 0.8089, 0.689]], "relaxed_in": "r²SCAN", "before_relaxation": {"source": "a calculated one from the Alexandria database", "space_group": "P6_3mc", "cell": {"a": 9.065, "c": 5.999}, "sites": [["Zr", "2b", "1/3", "2/3", 0], ["Zr", "6c", 0.1295, 0.8705, 0.1136], ["Zr", "6c", 0.4602, 0.5398, 0.3852], ["Pd", "6c", 0.1955, 0.8045, 0.6778]]}}, "notes_on_the_results": {"notes": ["DFT reaches this structure both by itself and after a learned potential has taken the relaxation's first steps. No distortion of lower symmetry was looked for, except any that an order of spins or orbitals brings, so the crystal may be unstable against one.", "No lower state came from starting with parallel or opposed spins."]}, "run_times": {"relaxation_and_ground_state": ["The learned potential PET-MAD, first guess at the structure, which DFT may not use (20 atoms): 10 s on 4 vCPUs (AMD EPYC).", "r²SCAN single point, 16 runs (20 atoms): from 19 s (96 k-points, light settings) to 2.3 min (96 k-points, spin-polarised, light settings) on 4 vCPUs, summing to 16 min.", "r²SCAN single point, 5 runs (20 atoms): from 19 s to 49 s (both of those: 96 k-points, spin-polarised, light settings) on 16 vCPUs, summing to 2.7 min.", "r²SCAN relaxation, 2 runs (20 atoms): 42 s (45 k-points, 6 steps) and 3.5 min (150 k-points, 10 steps) on 4 vCPUs (Intel Xeon).", "r²SCAN single point with band energies (20 atoms, 175 k-points, bands at 78 k-points): 4 s on one H100 GPU.", "Together these used 2.1 vCPU-hours and 4 s of an H100."]}}